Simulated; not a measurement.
{"formula": "Rh2IrIn3", "space_group": "Cmmm", "property": "electric field gradients and quadrupole couplings", "method": {"name": "r²SCAN", "program": "dft", "known_error": "These runs use's own PAW data, which differ from the ground state's."}, "notes": ["The gradients are for atoms at rest. Vzz is the tensor's principal value of largest size. A coupling is the size of eQVzz/h, for the isotope's tabulated quadrupole moment Q (Stone, IAEA, INDC(NDS)-0833, 2021). A site's number counts its element's sites in the structure's order.", "Spin–orbit coupling is left out, which can move the gradients at and beside Ir and In. In our tests it moved some heavy elements' by next to nothing, and Bi's in Bi₂Se₃ by over half."], "caution": "Some of these results are doubtful; see the notes after them.", "values": {"sites": {"Rh1": {"Vzz_1e21_V_per_m2": 0.55, "asymmetry": 0.34}, "Rh2": {"Vzz_1e21_V_per_m2": -0.8, "asymmetry": 0.86}, "Rh3": {"Vzz_1e21_V_per_m2": 0.49, "asymmetry": 0.02}, "Ir": {"Vzz_1e21_V_per_m2": -1.75, "asymmetry": 0.47, "Vzz_axis": "along c", "isotope": "191Ir", "quadrupole_coupling_size_MHz": 34.5, "highest_NQR_line_MHz": 17.9}, "In1": {"Vzz_1e21_V_per_m2": -1.53, "asymmetry": 0.57, "isotope": "115In", "quadrupole_coupling_size_MHz": 28.6, "highest_NQR_line_MHz": 4.64}, "In2": {"Vzz_1e21_V_per_m2": 1.4, "asymmetry": 0.2, "isotope": "115In", "quadrupole_coupling_size_MHz": 26.1, "highest_NQR_line_MHz": 4.34}}}, "structure": {"cell": {"a": 4.56, "b": 13.679, "c": 6.367}, "sites": [["Rh", "2a", 0, 0, 0], ["Rh", "2d", 0, 0, 0.5], ["Rh", "4i", 0, 0.3332, 0], ["Ir", "4j", 0, 0.333, 0.5], ["In", "4l", 0, 0.5, 0.2486], ["In", "8n", 0, 0.1659, 0.2476]], "relaxed_in": "r²SCAN", "starting_structure": "a calculated one from the Alexandria database"}, "ground_state": {"method": "r²SCAN", "program": "dft", "energy_above_hull_meV_per_atom": 33, "magnetic_order": "none"}, "notes_on_the_results": {"notes": ["At Ir, a coarser mesh of k-points changes the gradient by 15%.", "By Löwdin's projections in the DFT code, Ir's d orbitals hold 8.26 electrons, and dxy + dx²−y² − (dxz + dyz)/2 − dz² is 0.00, with z along the axis of Vzz. These counts move charge from anions to cations, so they compare only between sites with like neighbours, and to about 0.03 electron. A positive imbalance makes Vzz more positive, but uneven p orbitals, which aren't counted, often outweigh it.", "The gradient at Ir is less sure than the known error says.", "At Rh1, Rh2, Rh3, In1 and In2, a coarser mesh of k-points may change the gradient by up to a quarter, or by 0.04 × 10²¹ V/m² where it is small.", "Where the asymmetry is near 1, Vzz's sign and axis say little."]}, "run_times": {"this_property": ["r²SCAN single point with electric field gradients (12 atoms, 960 k-points): 1.8 min on 4 vCPUs (Intel Xeon).", "r²SCAN single point with electric field gradients on a coarser k-mesh as a check (12 atoms, 432 k-points): 41 s on 4 vCPUs (Intel Xeon).", "r²SCAN single point (12 atoms, 432 k-points): 50 s on 4 vCPUs (AMD EPYC).", "Together these used 13 vCPU-minutes."]}}